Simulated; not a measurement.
{"formula": "NbRu2Pd", "space_group": "P4/mmm", "property": "orbital make-up of the electronic states", "method": {"name": "r²SCAN, with Löwdin's projections of the states", "program": "our DFT code", "known_error": "In our tests on 61 crystals, our DFT code and VASP agreed within 0.05 eV on a centre and 1 point on a share nine times in ten, but another choice of orbitals often changes a share by 10 to 60% of itself, and typically moves a centre by 0.1 eV, or by 0.3 for an early metal's d and 0.7 for a metal's p."}, "notes": ["Our DFT code projects the states on free atoms' orbitals, made orthogonal by Löwdin's method, and our own script averages over energy, so counts and shares are approximate.", "A shell's centre is the mean energy of the middle 80% of its filled states, over all its element's atoms, and its marks are the means around their 10% and 90% points. Its count includes its share of the bonds, so a formally empty shell has one too.", "Energies are from the Fermi level, and states are counted down to −12 eV, or −17 for Nb 4d. A shell may have gaps between its marks, so its centre is a mean and needn't be a level. Weight in a distant band can pull a mark far out, and the centre too.", "Densities of states are of both spins, and are converged to about 5%, except beside narrow peaks and in dips. Those at the Fermi level are averaged over about 0.1 eV, so beside a steep edge they take in its tail.", "The rest of the states lies in shells that aren't named, such as most elements' outer s, or in no orbital, as between the atoms. Most metals' empty p shells aren't projected on, so their neighbours' counts and shares take in part of that weight."], "values": {"filled_shells": {"Nb 4d": {"electrons_per_atom": 4.0, "centre_eV": -2.93, "lower_mark_eV": -5.3, "upper_mark_eV": -0.7}, "Ru 4d": {"electrons_per_atom": 7.2, "centre_eV": -2.53, "lower_mark_eV": -5.0, "upper_mark_eV": -0.6}, "Pd 4d": {"electrons_per_atom": 9.0, "centre_eV": -3.96, "lower_mark_eV": -5.4, "upper_mark_eV": -1.6}}, "states_at_the_fermi_level_per_eV_per_atom": 0.7, "mean_states_per_eV_per_atom_in_ranges_from_the_fermi_level": {"−1.5 to 0 eV": 1.1, "−0.3 to 0 eV": 0.91, "0 to 0.3 eV": 0.56, "0 to 1.5 eV": 0.61}, "shares_at_the_fermi_level_percent": {"Ru 4d": 64, "Nb 4d": 15, "Pd 4d": 7, "the rest": 14}, "states_at_the_fermi_level_per_eV_per_atom_of_its_element": {"Nb 4d": 0.41, "Ru 4d": 0.91, "Pd 4d": 0.2}}, "structure": {"cell": {"a": 3.919, "c": 3.82}, "sites": [["Nb", "1a", 0, 0, 0], ["Ru", "2e", 0, 0.5, 0.5], ["Pd", "1c", 0.5, 0.5, 0]], "relaxed_in": "r²SCAN", "starting_structure": "a calculated one from the Alexandria database"}, "ground_state": {"method": "r²SCAN", "program": "our DFT code", "energy_above_hull_meV_per_atom": 46, "magnetic_order": "none"}, "notes_on_the_results": {"notes": ["Within 1.5 eV of the Fermi level the density of states, per eV and atom and averaged over about 0.1 eV, is highest (1.53) at −1.45 eV. Within 1.5 eV of the Fermi level it is lowest (0.38) at +1.15 eV."]}, "run_times": {"this_property": ["Our DFT code, r²SCAN single point with density of states (4 atoms, 9×9×9 k-mesh, 17×17×17 k-mesh for the density of states): 21 s on 4 vCPUs (AMD EPYC)."]}}